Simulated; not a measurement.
{"formula": "IrPd3Al4", "space_group": "P4/mmm", "property": "electric field gradients and quadrupole couplings", "method": {"name": "r²SCAN", "program": "our DFT code", "known_error": "These runs use's own PAW data, which differ from the ground state's."}, "notes": ["The gradients are for atoms at rest. Vzz is the tensor's principal value of largest size. A coupling is the size of eQVzz/h, for the isotope's tabulated quadrupole moment Q (Stone, IAEA, INDC(NDS)-0833, 2021). A site's number counts its element's sites in the structure's order.", "Spin–orbit coupling is left out, which can move the gradients at and beside Ir. In our tests it moved some heavy elements' by next to nothing, and Bi's in Bi₂Se₃ by over half."], "structure": {"cell": {"a": 2.977, "c": 12.639}, "sites": [["Ir", "1a", 0, 0, 0], ["Pd", "1b", 0, 0, 0.5], ["Pd", "2g", 0, 0, 0.2484], ["Al", "2h", 0.5, 0.5, 0.1219], ["Al", "2h", 0.5, 0.5, 0.3749]], "relaxed_in": "r²SCAN", "starting_structure": "a calculated one from the Alexandria database"}, "values": {"sites": {"Ir": {"Vzz_1e21_V_per_m2": 1.74, "asymmetry": 0.0, "Vzz_axis": "along c", "isotope": "191Ir", "quadrupole_coupling_size_MHz": 34.4, "highest_NQR_line_MHz": 17.2}, "Pd1": {"Vzz_1e21_V_per_m2": 2.84, "asymmetry": 0.0, "isotope": "105Pd", "quadrupole_coupling_size_MHz": 45.4, "highest_NQR_line_MHz": 13.6}, "Pd2": {"Vzz_1e21_V_per_m2": 1.38, "asymmetry": 0.0, "isotope": "105Pd", "quadrupole_coupling_size_MHz": 22.1, "highest_NQR_line_MHz": 6.63}, "Al1": {"Vzz_1e21_V_per_m2": -0.1, "asymmetry": 0.0, "isotope": "27Al", "quadrupole_coupling_size_MHz": 0.372, "highest_NQR_line_MHz": 0.112}, "Al2": {"Vzz_1e21_V_per_m2": -0.08, "asymmetry": 0.0, "isotope": "27Al", "quadrupole_coupling_size_MHz": 0.276, "highest_NQR_line_MHz": 0.083}}}, "ground_state": {"method": "r²SCAN", "program": "our DFT code", "energy_above_hull_meV_per_atom": 33, "magnetic_order": "none"}, "notes_on_the_results": {"notes": ["By Löwdin's projections in our DFT code, Ir's d orbitals hold 8.20 electrons, and dxy + dx²−y² − (dxz + dyz)/2 − dz² is −0.14, with z along the axis of Vzz. These counts move charge from anions to cations, so they compare only between sites with like neighbours, and to about 0.03 electron. A positive imbalance makes Vzz more positive, but uneven p orbitals, which aren't counted, often outweigh it.", "The gradient at Pd1 and Pd2 is what is left of large parts that cancel. In our repeats of gradients over 0.3 × 10²¹ V/m² that passed our other checks, our DFT code's and VASP's sizes differed by over a quarter at 3 of 36 sites of Pd.", "The gradient at Ir is less sure than the known error says.", "At Pd1, Pd2, Al1 and Al2, a coarser mesh of k-points may change the gradient by up to a quarter, or by 0.04 × 10²¹ V/m² where it is small."]}, "run_times": {"this_property": ["Our DFT code, r²SCAN single point with electric field gradients (8 atoms, 3,528 k-points): 61 s on 4 vCPUs (Intel Xeon).", "Our DFT code, r²SCAN single point with electric field gradients on a coarser k-mesh as a check (8 atoms, 1,734 k-points): 46 s on 4 vCPUs (Intel Xeon).", "Our DFT code, r²SCAN single point (8 atoms, 864 k-points): 16 s on 4 vCPUs (AMD EPYC).", "Together these used 8.2 vCPU-minutes."]}}